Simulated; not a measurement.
{"formula": "Zr3Rh2Sn3", "space_group": "P-62m", "property": "Bader charges", "method": {"name": "r²SCAN, with Bader's analysis of the density", "program": "our DFT code", "known_error": "In our tests on over 100 crystals, our DFT code's and VASP's mean charges of an element differed by 0.01 e in the median, and by about 0.3 e at most, in perchlorates, where our DFT code's match a calculation with all the electrons."}, "notes": ["A Bader charge is not an oxidation state: in a salt it's usually smaller, and in an alloy it also counts how the atoms share the space.", "Our own script averages the atoms' charges, and gives any maximum of the density on a bond between two like atoms of a non-metal or metalloid to those atoms.", "Electrons between the atoms, as in an electride, count as an atom's unless the density has a maximum there.", "The values leave out spin–orbit coupling."], "structure": {"cell": {"a": 7.468, "c": 3.341}, "sites": [["Zr", "3f", 0.3961, 0, 0], ["Rh", "2d", "1/3", "2/3", 0.5], ["Sn", "3g", 0.747, 0, 0.5]], "relaxed_in": "r²SCAN", "starting_structure": "a calculated one from the Alexandria database"}, "values": {"mean_charges_e": {"Zr": 1.53, "Rh": -1.49, "Sn": -0.53}, "mean_basin_volumes_Å3": {"Zr": 14.5, "Rh": 21.6, "Sn": 24.9}}, "ground_state": {"method": "r²SCAN", "program": "our DFT code", "energy_above_hull_meV_per_atom": 89, "magnetic_order": "none"}, "run_times": {"this_property": ["Our DFT code, r²SCAN single point with Bader charges (8 atoms, 735 k-points): 26 s on 4 vCPUs (AMD EPYC)."]}}